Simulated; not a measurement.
{"film": "amorphous silicon oxycarbide with 9% C and no H", "guest": "Ga", "method": "Plane-wave PAW DFT in our DFT code, at Γ, in fixed periodic cells with one added atom of the guest. Many starts were proposed by a learned potential, and r²SCAN found every structure here, with a cutoff of 330 eV, coarse grids and a held total spin. Energies are single points at those structures, with a free spin and the program's search for lower electronic states, in r²SCAN, r²SCAN+rVV10 and PBEsol at 570 eV, and in HSE06 and DD-PBE0 at 510 eV. (The cutoffs are smooth, and the program's warnings quote their upper ends, 10% higher.) Another method may prefer another site, spin or path than r²SCAN's. DD-PBE0 is PBE0 with 1/ε∞ of exact exchange, here 0.39. A full shell with a wide gap was tested for a magnetic state only in r²SCAN. There is no spin–orbit coupling, and no thermal or zero-point term. A cell's highest filled and lowest empty Kohn–Sham levels are given where they lie at the guest, shifted for its images, which can put them outside the gap.", "cells": "The film is modelled by 5 periodic cells, with no surface, which were chosen from 12 for a low energy and a wide gap. Each was built from chosen groups, with no dangling bond, by Wooten, Winer and Weaire's bond switching on our own rough springs, at a chosen 2.3 g/cm³, so its chemistry is assumed, and a deposited film has more defects. The learned potential PET-MAD-S 1.6 then relaxed each, with or without a brief anneal, and kept whichever of 50 or more local disturbances lowered it, and r²SCAN+rVV10 relaxed it to zero stress. This record uses 3 of them.", "check_against_measurements": "We found no measured energy of solution or charge level to check these against. Ten ions' bonds in silica, two silicate glasses and As₂Se₃ were a mean of 3.7% from those in X-ray absorption, and mostly too long, which missed our mark of 3%. The measured ions have compensating charges nearby, which these lack, and six are in a glass of another composition.", "known_errors": "Cells scatter by a median 0.14 eV, and in 10 trials another seed's first search moved the stablest energy by a mean of 0.15 eV (each about 6% of a typical one), and at worst by 0.65 eV. In cells four times as large, 9 energies at charge +1 moved by a mean of 0.02 eV (about 1%), 16 at +2 by 0.10 eV (2%), and 10 at higher charges by 0.25 eV (5%), and at worst by 0.53 eV. About a tenth of charged sites have a potential that is centred away from the guest, and can be further off. VASP's r²SCAN, at the same structures, differed from 21 energies of solution by a mean of 0.04 eV (1.5%). A search twice as hard found a site over 0.1 eV lower for 16 of 81 charges, and ended that much higher for 3. Real films have rarer and deeper sites, and other defects, than a few small cells do, and their density may differ.", "film_alone": {"atoms_in_a_cell": {"Si": 42, "C": 10, "O": 64}, "density_g_per_cm3": 2.38, "r²SCAN_permittivity_at_Γ_as_a_median_of_three_cells": {"static": 4.67, "optical": 2.57}, "gap_at_Γ_eV": {"r²SCAN": 5.34, "r²SCAN+rVV10": 5.29, "PBEsol": 4.69, "HSE06": 6.15, "DD-PBE0": 8.11}}, "definitions": "An energy of solution is that of moving one atom from its own crystal (orthorhombic (α) Ga, relaxed in each semilocal method on a dense mesh), or from the vacuum, to the lowest site found in a cell. Any electrons go to or from the middle of that method's gap. A real contact sets another Fermi level, and each eV higher adds the charge × 1 eV, so a negative energy needn't mean that the metal dissolves. A charge is the whole cell's, and needn't be the guest's oxidation state. Its images are corrected by Kumagai and Oba's scheme. Charges from 0 to +3 were tried. A learned potential relaxed over 100 starts in a cell, in its voids and its bonds, and at each charge r²SCAN relaxed the lowest few and some others. The guest replaces no atom, so a slow reaction with the film could end lower. A charge has values only if r²SCAN leaves no loose electron, hole or spin in the film in at least half of the cells, though the film's own bonds may take up or give a pair of electrons. A level under 0 or over the gap lies in a band. Two of the film's atoms count as bonded up to 0.33 Å over their covalent radii's sum, unless both are Si, Ge, B or P and they share two or more N, O or C neighbours. A bond is listed as broken or made only if their distance also changes by over 0.5 Å, and a metal's contacts with metals, Si or Ge aren't listed.", "stablest_charge_at_mid-gap": {"r²SCAN": "+1", "r²SCAN+rVV10": "+1", "PBEsol": "+1", "HSE06": "+1", "DD-PBE0": "+1"}, "its_mean_energy_of_solution_eV": {"from_its_crystal": {"r²SCAN": 1.0, "r²SCAN+rVV10": 0.89, "PBEsol": 0.88}, "from_the_free_atom": {"r²SCAN": -1.84, "r²SCAN+rVV10": -2.14, "PBEsol": -2.18, "HSE06": -1.89, "DD-PBE0": -1.95}}, "references'_moments_μB": {"the_free_atom": 1.0}, "mean_charge_levels_over_the_valence_edge_eV": {"r²SCAN": {"+3/+2": -0.11, "+2/+1": 0.36, "+1/0": 3.18}, "r²SCAN+rVV10": {"+3/+2": -0.09, "+2/+1": 0.34, "+1/0": 3.19}, "PBEsol": {"+3/+1": -0.03, "+1/0": 3.19}, "HSE06": {"+3/+2": 0.59, "+2/+1": 0.83, "+1/0": 3.91}, "DD-PBE0": {"+3/+2": 1.64, "+2/+1": 1.97, "+1/0": 4.88}}, "methods_agree_on": {"the_stablest_charge": true, "the_sign_from_its_crystal": true, "the_sign_from_the_free_atom": true}, "by_charge": {"0": {"mean_from_its_crystal_eV": {"r²SCAN": 1.51, "r²SCAN+rVV10": 1.44, "PBEsol": 1.73}, "mean_from_the_free_atom_eV": {"r²SCAN": -1.33, "r²SCAN+rVV10": -1.59, "PBEsol": -1.34, "HSE06": -1.05, "DD-PBE0": -1.12}, "r²SCAN_lowest_sites": {"cell 1": {"film's_bonds_changed": {"broken": {"Si–O": 1}}, "neighbours_Å": "O 1.84, Si 2.48", "guest's_Bader_charge_e": 0.78, "cell's_moment_μB": 1.0, "guest's_Hirshfeld_moment_μB": 0.54, "highest_filled_level": {"over_the_film's_valence_edge_eV": 2.08, "share_on_the_guest": 0.48}, "lowest_empty_level": {"over_the_film's_valence_edge_eV": 3.7, "share_on_the_guest": 0.5}}, "cell 2": {"from_its_crystal_eV": 1.79, "film's_bonds_changed": {"broken": {"Si–O": 1}}, "neighbours_Å": "O 1.80, Si 2.48", "guest's_Bader_charge_e": 0.79, "cell's_moment_μB": 1.0, "guest's_Hirshfeld_moment_μB": 0.55, "highest_filled_level": {"over_the_film's_valence_edge_eV": 1.78, "share_on_the_guest": 0.48}, "lowest_empty_level": {"over_the_film's_valence_edge_eV": 3.35, "share_on_the_guest": 0.48}, "atoms_within_3.6_Å_of_the_guest_xyz": "O -0.75 1.30 0.99; Si -0.56 0.15 -2.42; Si -1.93 2.28 0.56; O 1.02 -0.10 -2.91; O 1.79 2.41 -1.18; O -1.74 2.90 -0.94"}, "cell 3": {"from_its_crystal_eV": 1.42, "film's_bonds_changed": {"broken": {"Si–O": 1, "Si–C": 1}, "made": {"Si–Si": 1}}, "neighbours_Å": "O 1.80, C 2.00", "guest's_Bader_charge_e": 1.11, "cell's_moment_μB": 1.0, "guest's_Hirshfeld_moment_μB": 0.63, "highest_filled_level": {"over_the_film's_valence_edge_eV": 1.21, "share_on_the_guest": 0.47}, "lowest_empty_level": {"over_the_film's_valence_edge_eV": 2.88, "share_on_the_guest": 0.57}, "atoms_within_3.6_Å_of_the_guest_xyz": "O 0.06 0.91 -1.55; C -1.22 -1.41 -0.73; O 1.38 -1.91 -1.54; Si -0.21 -2.18 -2.04; Si -1.73 -2.53 0.58; Si 0.32 0.47 -3.08; O -2.37 0.79 2.02; Si -2.84 -0.76 -1.39; O -2.48 -1.74 1.78"}}}, "+1": {"mean_from_its_crystal_eV": {"r²SCAN": 1.0, "r²SCAN+rVV10": 0.89, "PBEsol": 0.88}, "mean_from_the_free_atom_eV": {"r²SCAN": -1.84, "r²SCAN+rVV10": -2.14, "PBEsol": -2.18, "HSE06": -1.89, "DD-PBE0": -1.95}, "r²SCAN_lowest_sites": {"cell 1": {"charge_correction_in_that_eV": 0.36, "film's_bonds_changed": "none", "neighbours_Å": "O 2.38, O 2.46", "guest's_Bader_charge_e": 0.88, "cell's_moment_μB": 0, "lowest_empty_level": {"over_the_film's_valence_edge_eV": 4.49, "share_on_the_guest": 0.6}, "atoms_within_3.6_Å_of_the_guest_xyz": "O 2.11 -1.07 0.28; O 0.93 1.28 -1.88; O -2.03 -1.77 -0.95; O 2.64 1.43 0.58; O -0.23 3.06 -0.55; O -2.78 0.65 -1.38; Si 3.22 -0.04 0.90; O -0.29 2.63 2.10; Si -3.27 -0.77 -0.72; O 1.19 -3.13 -0.82; O -3.29 -0.64 0.89; Si 0.87 2.95 -1.72"}, "cell 2": {"from_its_crystal_eV": 1.12, "charge_correction_in_that_eV": 0.36, "film's_bonds_changed": "none", "neighbours_Å": "O 2.31", "guest's_Bader_charge_e": 0.86, "cell's_moment_μB": 0, "lowest_empty_level": {"over_the_film's_valence_edge_eV": 3.97, "share_on_the_guest": 0.66}, "atoms_within_3.6_Å_of_the_guest_xyz": "O 0.76 0.76 2.05; O -1.06 -2.06 1.03; O -2.60 -0.05 1.07; O 2.88 -0.07 0.98; Si 2.37 0.40 2.45; Si -2.63 -1.70 1.41"}, "cell 3": {"from_its_crystal_eV": 0.88, "charge_correction_in_that_eV": 0.34, "film's_bonds_changed": "none", "neighbours_Å": "none (the nearest is O at 2.68)", "guest's_Bader_charge_e": 0.89, "cell's_moment_μB": 0, "lowest_empty_level": {"over_the_film's_valence_edge_eV": 4.38, "share_on_the_guest": 0.58}, "atoms_within_3.6_Å_of_the_guest_xyz": "O -0.49 1.42 -2.22; O 1.65 1.84 -1.18; O 2.06 -0.68 -1.74; O -2.44 -0.41 -1.36; O -0.29 -1.43 -2.59; O 1.75 2.02 1.39; O -1.15 -0.50 3.00; O -2.30 2.18 1.00; Si 1.03 1.80 -2.71; Si -1.83 -0.90 -2.83; Si 2.04 2.84 0.04; Si 1.24 -1.11 -3.11"}}}, "+2": {"mean_from_its_crystal_eV": {"r²SCAN": 3.3, "r²SCAN+rVV10": 3.19, "PBEsol": 3.31}, "mean_from_the_free_atom_eV": {"r²SCAN": 0.46, "r²SCAN+rVV10": 0.16, "PBEsol": 0.24, "HSE06": 0.36, "DD-PBE0": 0.13}, "r²SCAN_lowest_sites": {"cell 2": {"from_its_crystal_eV": 3.81, "charge_correction_in_that_eV": 1.05, "film's_bonds_changed": {"broken": {"Si–O": 2}, "made": {"Si–O": 1}}, "neighbours_Å": "O 1.77, O 1.98", "guest's_Bader_charge_e": 1.41, "cell's_moment_μB": 1.0, "guest's_Hirshfeld_moment_μB": 0.74, "lowest_empty_level": {"over_the_film's_valence_edge_eV": 0.1, "share_on_the_guest": 0.7}, "atoms_within_3.6_Å_of_the_guest_xyz": "O -1.01 0.29 -1.43; O 1.23 -1.39 -0.70; O 1.29 -1.84 1.76; Si -0.66 0.28 -3.03; Si 1.80 -2.54 0.41; Si 1.41 -1.49 -2.39; O 0.92 -0.13 -3.02"}, "cell 3": {"from_its_crystal_eV": 1.89, "charge_correction_in_that_eV": 1.03, "film's_bonds_changed": {"broken": {"Si–O": 1, "Si–C": 1}, "made": {"Si–O": 2}}, "neighbours_Å": "O 2.19", "guest's_Bader_charge_e": 0.86, "cell's_moment_μB": 1.0}}}, "+3": {"mean_from_its_crystal_eV": {"r²SCAN": 6.08, "r²SCAN+rVV10": 5.93, "PBEsol": 5.64}, "mean_from_the_free_atom_eV": {"r²SCAN": 3.24, "r²SCAN+rVV10": 2.9, "PBEsol": 2.57, "HSE06": 2.84, "DD-PBE0": 2.54}, "r²SCAN_lowest_sites": {"cell 1": {"charge_correction_in_that_eV": 2.74, "film's_bonds_changed": {"broken": {"Si–C": 1}, "made": {"Si–O": 1}}, "neighbours_Å": "O 1.88, O 1.93, C 1.98, O 2.01", "guest's_Bader_charge_e": 1.73, "cell's_moment_μB": 0, "lowest_empty_level": {"over_the_film's_valence_edge_eV": 1.63, "share_on_the_guest": 0.4}, "atoms_within_3.6_Å_of_the_guest_xyz": "O 0.51 -0.04 -1.81; O -0.78 -1.64 0.67; C -0.29 0.67 1.84; O -1.73 0.94 -0.40; Si -1.41 1.88 1.02; Si -0.62 -1.13 2.33; O 1.49 2.21 -0.87; Si 1.51 1.35 -2.22; Si -0.42 -3.23 0.22; Si -0.38 -0.45 -3.27; O 0.82 -1.68 2.76; Si -2.47 1.35 -1.85; O 1.17 -3.23 0.25; O -1.70 0.43 -2.97; Si 0.67 1.70 3.07"}, "cell 2": {"from_its_crystal_eV": 6.26, "charge_correction_in_that_eV": 2.48, "film's_bonds_changed": {"broken": {"Si–O": 1, "Si–C": 1}, "made": {"Si–O": 2}}, "neighbours_Å": "O 1.78, O 1.92, C 1.99, O 2.02", "guest's_Bader_charge_e": 1.78, "cell's_moment_μB": 0}, "cell 3": {"from_its_crystal_eV": 5.45, "charge_correction_in_that_eV": 2.36, "film's_bonds_changed": {"broken": {"Si–O": 1, "Si–C": 1}, "made": {"Si–O": 2, "C–O": 1}}, "neighbours_Å": "O 2.11", "guest's_Bader_charge_e": 0.87, "cell's_moment_μB": 0}}}}, "doubts": ["Some of these results are doubtful; see the notes after them."], "notes_on_the_results": {"doubts": ["At charge +2 in cell 3, in PBEsol, a hole lies in the film, or in a new bond between its anions.", "At charge +2 in cell 3, in r²SCAN, r²SCAN+rVV10, HSE06 and DD-PBE0, much of the spin lies in the film, away from the guest."]}, "run_times": ["the guest's starting places, by geometry alone, 3 runs: 15 s each on 4 vCPUs (Intel Xeon).", "relaxations with a learned potential, and not DFT, 24 runs (117 atoms): 5 to 23 s each on one shared H100.", "relaxations at each charge, in r²SCAN at the searches' cutoff, in our DFT code, 3 runs (117 atoms): 2,432 to 4,113 s each on 8 vCPUs (AMD EPYC 9755, Intel Xeon).", "single points in r²SCAN, then r²SCAN+rVV10, then PBEsol, with the search for lower states, in our DFT code, 15 runs (116 to 117 atoms): 46 to 281 s each on 8 vCPUs (AMD EPYC, AMD EPYC 9755, Intel Xeon).", "single points in HSE06, then DD-PBE0, with the search for lower states, in our DFT code, 3 runs (116 atoms): 15 to 24 s each on one H200.", "single points in HSE06, then DD-PBE0, with the search for lower states, in our DFT code, 12 runs (117 atoms): 15 to 29 s each on one H100.", "relaxations of the film with the guest taken out, in r²SCAN at the searches' cutoff, in our DFT code, 3 runs (116 atoms): 154 to 2,317 s each on 4 vCPUs (AMD EPYC, Intel Xeon).", "single points in r²SCAN, with the search for lower states, in our DFT code, 2 runs (116 atoms): 51 to 111 s each on 8 vCPUs (AMD EPYC).", "the free atom in r²SCAN, in our DFT code (1 atoms): 166 s on 8 vCPUs (AMD EPYC).", "the free atom in r²SCAN+rVV10, in our DFT code (1 atoms): 173 s on 8 vCPUs (AMD EPYC).", "the free atom in PBEsol, in our DFT code (1 atoms): 154 s on 8 vCPUs (AMD EPYC).", "the free atom in HSE06, in our DFT code (1 atoms): 164 s on 8 vCPUs (AMD EPYC).", "the free atom in DD-PBE0, in our DFT code (1 atoms): 528 s on 8 vCPUs (Intel Xeon).", "the guest's own crystal, relaxed in r²SCAN, in our DFT code (4 atoms): 36 s on 8 vCPUs (AMD EPYC).", "the guest's own crystal, relaxed in r²SCAN+rVV10, in our DFT code (4 atoms): 31 s on 8 vCPUs (AMD EPYC).", "the guest's own crystal, relaxed in PBEsol, in our DFT code (4 atoms): 22 s on 8 vCPUs (AMD EPYC)."]}